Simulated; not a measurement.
{"subject": "Diffusion of one Ir adatom on α-cristobalite SiO₂(101) with 4.9 Si–CH₃ per nm²", "series": ["Adatoms on α-cristobalite SiO₂(101) with 4.9 Si–CH₃ per nm², in which the adatom changes"], "substrate": "The cell has C₈H₃₂O₅₆Si₃₂ and one adatom, in 12.86 × 12.86 Å at 99°, and is 24.8 Å high. The slab was cut from the bulk crystal, with two sheets of tetrahedra. Its lowest layers are held at the bulk's places, and their cut bonds are capped with H. Its top was annealed with the learned potential PET-MAD-S 1.6, and r²SCAN+rVV10 then chose among several forms. Its lattice constants are r²SCAN+rVV10's. The clean slab was relaxed in each semilocal method, also from one random shake, which found nothing lower by over 0.02 eV.", "method": {"r²SCAN+rVV10": "Plane-wave PAW in the DFT code, with a cutoff of 570 eV (the middle of a smooth one), 2 × 2 k-points centred on Γ, Gaussian smearing of 0.01 eV extrapolated to zero, and a dipole correction. Spin is collinear, with a free moment. Each site and saddle is converged to 0.03 eV/Å on DFT's own forces, and each saddle's DFT curvature along its path is negative or nearly zero, unless a doubt says otherwise. Forces had an SCF tolerance of 1e-6 eV an atom, which is looser than the default. Each energy had the default, and the program's search for lower electronic states.", "rev-vdW-DF2": "Converged in the same way in the same cell, with a cutoff of 510 eV. Its points began at r²SCAN+rVV10's, and it had no search of its own for other sites or paths.", "PBEsol": "Converged in the same way in the same cell, with a cutoff of 510 eV. Its points began at r²SCAN+rVV10's, and it had no search of its own for other sites or paths.", "HSE06+D3(BJ)": "Single points on r²SCAN+rVV10's structures, at 510 eV, with the search for lower electronic states. D3 has its published weights, under which its coefficients can jump along a path, so the barriers are HSE06's without it. Only each route's highest saddle was repeated.", "search": "The learned potential PET-MAD-S v1.6.0, corrected to this case's 691 r²SCAN+rVV10 points, proposed the structures. From 27 unlike places it found 102 sites and traced 156 paths between sites. Exchange with the surface's atoms isn't covered. Those counts may include copies that differ only by a turn of a methyl group. Every energy here is DFT's, but which sites a saddle joins, and the stability of each point in other directions, rest on that corrected potential. Two uncorrected potentials also relaxed starts on and between the surface's caps. DFT tried 4 proposals of theirs, which gave no site under the lowest until then. Routes that stop at a minimum beneath the surface weren't sought.", "left_out": "The energies have no zero-point or thermal part, and no spin–orbit coupling. The cell is neutral, and the surface has no defects but those named."}, "known_errors": ["Against 87 measured barriers on flat faces, mostly of metals, r²SCAN+rVV10's median error is 26% (0.08 eV), more often too high than too low, which misses our mark of 20%. Between cases that share an adatom or a substrate and differ by over 0.1 eV, it has the right order in 169 of 186 pairs, with a mean error of 47% of the mean difference. The measurements have errors too, and those of different laboratories sometimes differ severalfold. Only 9 of them aren't on metals (Ge(001), Si(001), TiO2(110), graphene), and there the median error is 31% (0.09 eV), or 26% in PBEsol.", "Against 26 measured adsorption energies of metal atoms, nearly all on metals, r²SCAN+rVV10's median error is 26% (0.53 eV; always guessing the measured median gives 15%), and it binds too strongly in 21. That misses our mark of 10%.", "A harder search from other starts, begun on another potential, was made for 19 random cases of this sort (4 slower ones, on the less symmetric faces above all, had not ended, and may do worse). It changed 1 of 18 barriers by over 0.03 eV (+0.12 eV), and 3 more had a value in only one of the searches. Rearranged structures are only met by chance, and it met one over 0.1 eV below the usual search's lowest in 4 of those cases. In one its lowest site was 0.1 eV (3%) lower.", "Thicker or wider slabs of this sort weren't tried with an adatom."], "meanings": "An adsorption energy is from the clean slab and the free atom, and is negative where the atom binds. A barrier for hopping is the highest saddle on the lowest route that was found from the adatom's lowest site to a copy of it, less that site's energy. A structure counts as rearranged, and not as a site, if an atom of the slab has left its place, or if the adatom lies over 2 Å below where it would touch the slab from above (by covalent radii). The capping C isn't counted in that height, so a site may lie between the caps or under them. At a site no such C has come off the slab. Hydrogen isn't counted in that height, and at a site the hydrogens may have turned, and one may have left its atom, by up to 4.2 Å.", "doubts": ["Some of these results are doubtful; see the notes after them."], "energies_eV": {"adsorption energy": {"r²SCAN+rVV10": -2.823, "rev-vdW-DF2": -2.845, "PBEsol": -3.602, "HSE06+D3(BJ)": -2.583}, "adsorption energy in the rearranged structure": {"r²SCAN+rVV10": -3.108}}, "not_found": ["r²SCAN+rVV10 has no barrier for hopping in the easiest direction, as its search ended with no route whose site and highest saddle it had both matched to converged ones."], "agreement_between_methods": ["The adsorption energy spans 1.019 eV among these 4 methods, or 34% of their mean size.", "They agree on the sign of each energy that more than one of them gives."], "sites_and_saddles_in_r²SCAN+rVV10": {"lowest site": {"nearest_neighbours_A": "1 H at 1.55, 1 H at 1.84, 1 C at 2.08", "height_over_the_clean_slab's_outermost_atom_A": -0.6, "most_displaced_atom_of_the_slab_but_any_H_that_keeps_its_bond": "H, by 1.66 Å, with its neighbours 1 Ir at 1.55 Å", "adatom's_Bader_charge_e": 0.36, "adatom's_Hirshfeld_moment_muB": 0.88, "cell's_moment_muB": 1.0, "highest_filled_and_lowest_empty_level_at_the_sampled_k_points_from_the_vacuum_eV": {"r²SCAN+rVV10": [-5.13, -3.53], "HSE06+D3(BJ)": [-5.8, -2.9]}, "atoms_around_the_adatom_A": "Ir 0.00 0.00 0.00; H -0.36 0.07 1.51; H 1.27 -1.10 0.75; C -1.63 1.28 -0.15; H -0.97 -1.91 -0.15; O 0.72 -0.17 -2.26; C 1.84 -1.66 -0.09; H -2.54 0.71 0.04; H -1.58 2.05 0.63; Si 2.06 -1.02 -1.81; H 1.44 -2.67 -0.07; C -1.94 -2.30 -0.54; H -2.68 -1.51 -0.40; Si -1.64 2.08 -1.79; H 2.84 -1.68 0.37; Si -0.50 -0.23 -3.35; O -1.50 0.97 -2.99; O -0.37 3.10 -1.83; O 3.34 -0.03 -1.81; H -2.20 -3.14 0.10; O -1.23 -1.66 -3.26; Si -1.85 -2.82 -2.31"}, "rearranged structure": {"energy_over_the_lowest_site_eV": -0.285, "nearest_neighbours_A": "1 H at 1.52, 1 C at 2.05, 1 C at 2.14, 1 Si at 2.29", "height_over_the_clean_slab's_outermost_atom_A": -0.96, "most_displaced_atom_of_the_slab_but_any_H_that_keeps_its_bond": "H, by 1.87 Å, with its neighbours 1 Ir at 1.52 Å", "adatom's_Bader_charge_e": -0.21, "adatom's_Hirshfeld_moment_muB": 0.52, "cell's_moment_muB": 1.0, "highest_filled_and_lowest_empty_level_at_the_sampled_k_points_from_the_vacuum_eV": {"r²SCAN+rVV10": [-4.81, -3.69]}, "atoms_around_the_adatom_A": "Ir 0.00 0.00 0.00; H 0.33 -1.48 0.16; C -1.66 -0.45 1.11; C 2.13 0.16 0.18; Si -0.77 -0.92 -1.95; H 0.08 2.32 0.10; H -1.50 -0.01 2.11; H -2.53 0.05 0.66; H 2.27 0.95 0.93; H -1.89 -1.51 1.21; H -1.71 2.11 -0.03; H 2.62 -0.75 0.55; C -0.90 2.84 0.03; O 1.58 1.68 -2.02; O -0.33 0.13 -3.14; O 0.01 -2.32 -2.22; Si 2.78 0.72 -1.46; H 1.92 -2.82 -0.11; O -2.36 -1.24 -2.18; Si 0.38 1.58 -3.10; H -1.00 3.41 0.95; O -0.70 2.73 -2.75; O 3.04 -0.51 -2.50"}}, "clean_surface": {"band_edges_on_a_Γ_centred_2x2_mesh_from_the_vacuum_eV": {"r²SCAN+rVV10": [-7.33, -0.64], "HSE06+D3(BJ)": [-8.13, -0.72]}, "the_same_at_the_k_points_of_the_adatom's_runs,_which_can_miss_the_edges": {"r²SCAN+rVV10": [-7.33, -0.64], "HSE06+D3(BJ)": [-8.13, -0.72]}}, "free_atom": {"moment_muB": {"r²SCAN+rVV10": 3.0, "rev-vdW-DF2": 3.0, "PBEsol": 3.0, "HSE06+D3(BJ)": 3.0}}, "notes_on_the_results": {"doubts": ["The search in r²SCAN+rVV10 stopped at its limit of paths or time, with rival routes untraced, so a barrier may be too high.", "The search met a structure in which the atom has gone beneath the surface, or displaced or reacted with its atoms, and which is 0.28 eV lower in r²SCAN+rVV10. So any barriers are those of a metastable adatom, and the barrier to that structure, which wasn't calculated, may be lower.", "At the lowest site one C–H bond has gone from 1.09 to 2.41 Å, with that H 1.55 Å from the adatom. So the adsorption energy includes a partial or whole reaction with the surface, and a hop may break and remake such bonds."]}, "run_times": ["r²SCAN+rVV10 relaxation of a clean slab (128 atoms): 267 s on 16 vCPUs (Intel Xeon).", "search for sites and paths on the learned potential PET-MAD-S v1.6.0 (129 atoms): 10,488 s on 16 vCPUs (AMD EPYC).", "r²SCAN+rVV10 single points that steer the search in the DFT code, 63 runs (129 atoms): 185 to 1,177 s each on 16 vCPUs (AMD EPYC, AMD EPYC 9755, Intel Xeon, Intel Xeon 6975P-C, Intel Xeon Platinum 8488C).", "search for sites and paths on the learned potential PET-MAD-S v1.6.0, corrected to the DFT points so far, 15 runs (129 atoms): 5,777 to 21,608 s each on 16 vCPUs (AMD EPYC, Intel Xeon).", "r²SCAN+rVV10 points that settle a minimum, and its search for lower states, in the DFT code, 10 runs (129 atoms): 901 to 2,925 s each on 16 vCPUs (AMD EPYC, Intel Xeon).", "r²SCAN+rVV10 points that settle a saddle, and its search for lower states, in the DFT code, 13 runs (129 atoms): 320 to 3,443 s each on 16 vCPUs (AMD EPYC, AMD EPYC 9755, Intel Xeon).", "r²SCAN+rVV10 single points that steer the search in the DFT code, 63 runs (129 atoms): 14 to 35 s each on one H100.", "r²SCAN+rVV10 points that settle a minimum, and its search for lower states, in the DFT code, 24 runs (129 atoms): 63 to 156 s each on one H100.", "r²SCAN+rVV10 points that settle a saddle, and its search for lower states, in the DFT code, 22 runs (129 atoms): 39 to 74 s each on one H100.", "search for sites between the caps, on the learned potential PET-MAD-S v1.6.0 (129 atoms): 382 s on 16 vCPUs (AMD EPYC).", "search for sites between the caps, on the learned potential PET-OMat-S v1.0.0 (129 atoms): 343 s on 16 vCPUs (AMD EPYC).", "r²SCAN+rVV10 single point of a clean slab, with the search for lower states, in the DFT code (128 atoms): 284 s on 16 vCPUs (Intel Xeon).", "r²SCAN+rVV10 states of a free atom in the DFT code (1 atoms): 242 s on 8 vCPUs (AMD EPYC).", "r²SCAN+rVV10 single point of a clean slab, for its band edges, in the DFT code (128 atoms): 7 s on one H200.", "rev-vdW-DF2 relaxation of a clean slab, 2 runs (128 atoms): 13 to 22 s each on one H100.", "rev-vdW-DF2 points that settle a minimum, and its search for lower states, in the DFT code, 2 runs (129 atoms): 44 to 54 s each on one H100.", "PBEsol relaxation of a clean slab, 2 runs (128 atoms): 12 to 17 s each on one H100.", "PBEsol points that settle a minimum, and its search for lower states, in the DFT code, 2 runs (129 atoms): 43 to 46 s each on one H100.", "rev-vdW-DF2 single point of a clean slab, with the search for lower states, in the DFT code (128 atoms): 14 s on one H100.", "rev-vdW-DF2 states of a free atom in the DFT code (1 atoms): 81 s on 8 vCPUs (AMD EPYC).", "PBEsol single point of a clean slab, with the search for lower states, in the DFT code (128 atoms): 16 s on one H100.", "PBEsol states of a free atom in the DFT code (1 atoms): 33 s on 8 vCPUs (AMD EPYC).", "HSE06+D3(BJ) single point of a clean slab, with the search for lower states, in the DFT code (128 atoms): 41 s on one H100.", "HSE06+D3(BJ) states of a free atom in the DFT code (1 atoms): 86 s on 8 vCPUs (AMD EPYC).", "HSE06+D3(BJ) single point of a clean slab, for its band edges, in the DFT code (128 atoms): 12 s on one H100.", "HSE06+D3(BJ) single points, with the search for lower states, in the DFT code (129 atoms): 53 s on one H100."]}